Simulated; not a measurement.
{"formula": "Cd3(BO3)(PO4)", "space_group": "Pna2_1", "property": "band gap", "method": {"name": "HSE06, without phonons or spin–orbit coupling, but for the values that name the coupling", "program": "dft", "known_error": "In our tests on 31 oxides and halides of Zn, Cd, Ga, In, Ge, Sn or Sb, HSE06's gap was nearly always narrower than the measured one, by 0.55 eV on average."}, "notes": ["HSE06's band edges were sought on its k-mesh, at points where the ground state's bands lie at or near their edges, and where its own levels pointed to a narrower gap. So a place that symmetry doesn't fix is usually taken from those bands, and is only rough.", "Coordinates of k are in the reciprocal axes of the conventional cell."], "values": {"band_gap_eV": 3.91, "gap_type": "indirect", "valence_top_at": "near k = (0, 0.33, 0.4)", "conduction_bottom_at": "Γ", "least_direct_gap_eV": 4.02, "least_direct_gap_at": "Γ", "band_gap_with_spin_orbit_eV": 3.91}, "structure": {"cell": {"a": 13.264, "b": 8.858, "c": 5.094}, "sites": [["Cd", "4a", 0.0979, 0.0896, 0], ["Cd", "4a", 0.138, 0.5961, 0.483], ["Cd", "4a", 0.2464, 0.2607, 0.4868], ["B", "4a", 0.2281, 0.9299, 0.4843], ["P", "4a", 0.004, 0.7301, 0.0086], ["O", "4a", 0.0041, 0.1121, 0.3824], ["O", "4a", 0.0102, 0.7455, 0.3118], ["O", "4a", 0.0901, 0.3609, 0.4279], ["O", "4a", 0.099, 0.6456, 0.9172], ["O", "4a", 0.2188, 0.0388, 0.677], ["O", "4a", 0.2201, 0.9672, 0.2215], ["O", "4a", 0.2489, 0.7818, 0.5486]], "relaxed_in": "r²SCAN", "starting_structure": "a calculated one from the Materials Project"}, "ground_state": {"method": "r²SCAN", "program": "dft", "energy_above_hull_meV_per_atom": 0, "band_gap_eV": 2.77, "magnetic_order": "none"}, "notes_on_the_results": {"notes": ["Spin–orbit coupling doesn't change the gap in r²SCAN on this structure, and so is taken not to change HSE06's."]}, "run_times": {"this_property": ["HSE06 single point with band energies (48 atoms, 20 k-points, bands at 7 k-points): 71 s on 32 vCPUs (AMD EPYC).", "r²SCAN+SOC single point with band energies (48 atoms, 16 k-points, with a search for the band edges over many further k-points): 5.4 min on 16 vCPUs (AMD EPYC).", "Together these used 2.1 vCPU-hours.", "Of these, the runs added for a study of the band edges with spin–orbit coupling (methods run: r²SCAN+SOC) used 87 vCPU-minutes.", "A calculation may also rest on runs that weren't added for it."]}}